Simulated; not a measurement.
{"defect": "a vacancy of O", "passivant": "2 F", "place": "6.3 Å into the amorphous InGaZnO₄ from interface 2, amorphous InGaZnO₄ over amorphous SiO₂", "stack": "amorphous SiO₂ on amorphous InGaZnO₄", "series": ["the passivants of one O vacancy (at O192, a vacancy of O) in a stack of amorphous SiO₂ on amorphous InGaZnO₄, by the passivant", "2 F at the O vacancy of amorphous InGaZnO₄ in a stack of amorphous SiO₂ on amorphous InGaZnO₄, by its depth at interface 2, amorphous InGaZnO₄ over amorphous SiO₂"], "model": "The clean cell has 245 atoms and is 11.0 × 11.0 Å in the plane. It repeats 14 Å of amorphous InGaZnO₄ and 12 Å of amorphous SiO₂, with no vacuum. The periodic stack has 14 Å of amorphous InGaZnO₄ and 12 Å of amorphous SiO₂, with two abrupt interfaces and no hydrogen. Both glasses were melted and quenched together, with walls to keep their cations from mixing, on the learned potential NEP89, and then annealed on the learned potential PET-MAD, while a restraint kept the layers from polarising along the normal. This one was chosen from 8 that r²SCAN relaxed, by their energies, gaps, built-in fields and odd coordinations. r²SCAN aged it by keeping whichever of 644 local disturbances lowered it, and relaxed its atoms and its period at a fixed area. The disorder of so small a cell leaves a built-in field of about 0.6 V/nm in the amorphous SiO₂, in r²SCAN. It is one model of many possible local structures.", "method": "Plane-wave PAW DFT in our DFT code, with waves that fade out about a cutoff of 510 eV and end at 561, the one k-point (¼, ¼, ¼) and 0.01 eV of Gaussian smearing. The meta-GGA r²SCAN and the screened hybrid HSE06 each relaxed all the atoms, at a fixed lattice. The learned potential PET-MAD, which knows no charge, relaxed 58 starts of the bare defect and 112 with the passivant, and proposed their forms. Rough neutral single points, and then the relaxed states' orbitals, suggested which charges could be stable with the Fermi level between about -0.3 and 2.9 eV on HSE06's scale below. No charge past ±4 was tried, nor past ±2 in a cell that differs from the clean one only by an O atom or an added H. r²SCAN relaxed the likeliest forms, and any that were built by rule, with the charge +2, +1 or 0 when bare and +4, +3, +2, +1 or 0 with the passivant. In each charge that the bare defect or the passivated one held, it also relaxed any new form among the lowest two that another learned potential found from those forms and 32 or more distortions. For the bare and the passivated defect that search had two rounds, whose starts and forms are counted together, repeats included. The second had more and other distortions, and handed up to twice as many forms to r²SCAN. In the end, in the model of the images, one Gaussian and its dipole were replaced, unless that gave a lower energy, by three Gaussian charges of either sign, at the defect's centre and 4 Å above and below it, which add up to its own and are fitted to the far atoms' potential. The forms were then ranked again. HSE06 relaxed the lowest of them, and further starts. Each charge's lowest state was then solved again with a free spin and a search for lower electronic states. A charge counts only if it stays at the defect, and its periodic images are removed by this study's own solution of Komsa and Pasquarello's model for layered dielectrics. The single points are only of the charges that HSE06 holds. So small a cell can't show a shallow level. A layer's band edges are calculated apart, in the same functional on a k-mesh, and lined up by the potential at its inner atoms. They are the bulk material's, and lack a thin layer's confinement, though a monolayer's are those of the lone sheet. A crystal's have r²SCAN's shift from spin–orbit coupling, which nothing else has, and a glass's lie in the tails of its bands. No energy has vibrations or temperature.", "known_errors": "Against 10 measured activation energies of H₂'s reaction with dangling bonds and of the H's loss, with zero-point terms, HSE06 was 0.35 eV off on average (16% of their size). That missed our marks, but beat predicting no change between like cases. The others' mean misses were: HISS 0.36 eV (17%), r²SCAN 0.39 eV (18%). At the Si and Ge of a channel, its barriers counted from H₂ in the gas were on average 0.33 eV too low (21%), and its energies to free an H atom 0.48 eV too high (18%). Some of the measured barriers count from H₂ dissolved in the oxide, which could move that first error by 0.1 eV (6%) either way. Those are all in Si, SiGe, SiC or SiO₂, and no other material's, passivant's or step's energy was checked. r²SCAN's anharmonic X–H stretches were on average 2.6% from 12 measured ones, some of them on free surfaces. That failed our check, as it did no better between like cases than predicting no change. Against 10 measured levels of dangling bonds at Si and SiC under SiO₂, HSE06 was 0.58 eV off on average (28% of the gap). That failed our check, as it did no better between like cases than predicting no change. On Si its +1/0 levels were on average 0.31 eV too low (28%), and its 0/−1 levels 0.13 eV too high (12%). On SiC those of a C adatom over a second-layer C, which may not be the measured centre, were 2.01 eV too high (62%). Against 46 measured levels of main-group defects in bulk crystals, placed in the middle of such stacks' channels, HSE06 gave a value for 43, and was 0.13 eV off on average (7% of the gap). That missed our marks, but beat predicting no change between like cases. Against 24 measured levels of transition metals placed likewise, HSE06 was 0.18 eV off on average (13% of the gap). That passed our check. Against 9 measured levels in insulators, which are less surely assigned, HSE06 gave a value for 7, and was 0.54 eV off on average (8% of the insulator's calculated gap), mostly too low. That missed our marks, but beat predicting no change between like cases. Against 36 measured valence offsets at insulators, HSE06 was 0.73 eV off on average (36% of their size), mostly too low. That missed our marks, but beat predicting no change between like cases. HSE06's isotropic hyperfine couplings were a median of 22% from 9 measured ones. That missed our marks, but beat predicting no change between like cases. This stack's HSE06 barrier for holes from amorphous InGaZnO₄ into amorphous SiO₂, as a mean over its interfaces, is 0.81 eV (51%) under one laboratory's measurement. A 4×4 k-mesh moved r²SCAN's formation energies of seven defects by up to 0.03 eV (about 1%) in a stack on Si that is 12 Å wide, and a Si vacancy's by 0.18 eV (about 5%) in one of 11 Å. The search for forms had one round unless the method says two, and it can miss a lower one, above all in a glass. After one round, a harder search put some charge over 0.1 eV lower in r²SCAN in 18 of 70 random defects, by 0.55 eV on average (19% of those formation energies) and up to 1.3. After two, a third round did so in 8 of 50 others, by 0.47 eV on average (23% of those formation energies) and up to 1.0. A state with fewer than two unpaired electrons had our DFT code's light search for lower electronic states, and its standard one lowered none of 180 such states. In 139 defects, VASP's r²SCAN levels on the same structures differed by 0.02 eV on average (0.8% of the first layer's HSE06 gap). In 73 cases drawn at random, a wider search from another seed found a passivated form over 0.1 eV lower in r²SCAN for 21, by up to 3.44 eV (74% of its binding energy). In 69 cases, VASP's r²SCAN binding energy on the same structures differed by 0.03 eV on average (0.5%).", "notes": ["The lone interstitial: In HSE06's charge −1 it brings the new bonds Ga4–O225, In37–F246, Zn45–O140, Zn47–O231, Zn48–O114 and Zn48–F246. Charge +1 is lower in part of the gap, with holes in a new bond between two of the stack's anions beside the F. At the valence edge only the ion is used, since such a glass can trap holes in that way by itself.", "Bare: No vacancy was annealed. An ionic glass can close up around an ionised one, so charge +2 may reach lower forms, which would raise its levels. In two bulk cells of amorphous IGZO, anneals gained 0.5 to 0.9 eV, though much of that may have been the glass's own ageing.", "Bare: A level within about 1 eV of an edge of amorphous InGaZnO₄ may be that of a carrier which the glass traps by itself, beside the defect.", "Bare: At a level outside the gap of amorphous InGaZnO₄, one of the two charges would in time give its carrier to those bands. It stays at the defect here, since this thin cell's gap is wider or its own atoms hold it.", "With the passivant: Other charges were tried only in r²SCAN, which gave none that HSE06 took up. This cell can't show a shallow level.", "With the passivant: In charge 0 it lies 4.9 Å into the amorphous InGaZnO₄ from interface 2, amorphous InGaZnO₄ over amorphous SiO₂."], "conventions": "Edges, levels and orbitals count from each functional's own valence edge of amorphous InGaZnO₄, where that layer comes nearest to the bare defect, though a lone interstitial inside that layer counts from the edge at its own place. A built-in field makes that edge vary with depth, which moves any energy that changes the charge. A binding energy is what it takes to remove the passivant, and a reaction energy is negative where passivation gives energy off. An energy at an edge or at mid-gap has the Fermi level there in amorphous InGaZnO₄, and each defect in its lowest held charge. Atoms keep their numbers in the clean stack, added ones follow those, and z runs across the layers. Each near atom is at its periodic image nearest the defect, so a bond may cross the cell's edge. An IAO charge is an atom's charge in our DFT code's intrinsic atomic orbitals.", "band_edges_eV": {"HSE06": {"amorphous InGaZnO₄": {"valence": 0.0, "conduction": 2.62}, "amorphous SiO₂": {"valence": -1.18, "conduction": 6.29}}, "HISS": {"amorphous InGaZnO₄": {"valence": 0.0, "conduction": 3.55}, "amorphous SiO₂": {"valence": -1.35, "conduction": 7.19}}, "TASK": {"amorphous InGaZnO₄": {"valence": 0.0, "conduction": 2.47}, "amorphous SiO₂": {"valence": -1.41, "conduction": 7.09}}, "r²SCAN": {"amorphous InGaZnO₄": {"valence": 0.0, "conduction": 1.51}, "amorphous SiO₂": {"valence": -1.21, "conduction": 5.15}}}, "binding_energy_eV": {"against 2 free F atoms": {"with both in charge 0": {"HSE06": 9.54, "HISS": 10.08, "r²SCAN": 10.12}, "at the valence edge": {"HSE06": 3.64, "HISS": 2.8, "r²SCAN": 6.07}, "at mid-gap": {"HSE06": 6.27, "HISS": 6.35, "r²SCAN": 7.58}, "at the conduction edge": {"HSE06": 8.89, "HISS": 9.9, "r²SCAN": 9.09}}, "against 2 separate atoms of interstitial F, as found at one place 5.1 Å into the amorphous InGaZnO₄": {"at the valence edge, with that as the fluoride ion": {"HSE06": 2.39, "r²SCAN": 2.18}, "at mid-gap, with that as the fluoride ion": {"HSE06": 2.39, "r²SCAN": 2.18}, "at the conduction edge, with that as the fluoride ion": {"HSE06": 2.39, "r²SCAN": 2.18}, "at mid-gap, with that in its lowest charge, which in HSE06 is +1": {"HSE06": 1.57, "r²SCAN": 2.18}}}, "reaction_energy_at_mid-gap_eV": {"exchanging atoms with F₂ molecules": {"HSE06": -4.72, "HISS": -5.05, "r²SCAN": -5.87}}, "effect on the gap of amorphous InGaZnO₄": {"bare, it has the charge +2 across the gap, as a fixed charge or an ionised donor; with the passivant, it is neutral across the gap": ["HSE06", "HISS", "r²SCAN"]}, "lowest_held_charges_as_the_Fermi_level_rises_through_that_gap": {"bare": {"HSE06": ["+2"], "HISS": ["+2"], "TASK": ["+2", "0"], "r²SCAN": ["+2"]}, "passivated": {"HSE06": ["0"], "HISS": ["0"], "r²SCAN": ["0"]}}, "charge_transition_levels_eV": {"bare": {"+2/0": {"HSE06": 2.95, "HISS": 3.64, "TASK": 2.22, "r²SCAN": 2.02}}, "passivated": "No deep level was found."}, "agreement_of_the_functionals": {"spread_of_the_binding_energy_at_mid-gap": "1.31 eV, or 21% of HSE06's binding energy", "all_give_the_reaction_with_the_elements_one_sign": true, "all_give_one_effect_on_the_gap": true}, "bare_at_mid-gap_in_HSE06": [{"charge": "+2", "net_spin_moment_mu_B": 0, "atoms": [{"atom": "Zn46", "bonds_angstrom": {"O242": 1.867, "O69": 1.91, "O227": 2.126}, "bond_angles_degrees": [91.3, 99.1, 159.2], "iao_charge": 1.52, "iao_charge_in_the_clean_stack": 1.52}, {"atom": "Zn58", "bonds_angstrom": {"O78": 1.938, "O221": 1.976, "O73": 2.074, "O83": 2.18}, "bond_angles_degrees": [97.4, 102.1, 107.5, 111.4, 111.9, 123.7], "iao_charge": 1.51, "iao_charge_in_the_clean_stack": 1.5}, {"atom": "In33", "bonds_angstrom": {"O218": 2.055, "O125": 2.068, "O111": 2.094, "O232": 2.124, "O115": 2.207}, "iao_charge": 1.24, "iao_charge_in_the_clean_stack": 1.21}, {"atom": "In27", "bonds_angstrom": {"O231": 2.17, "O121": 2.176, "O232": 2.178, "O89": 2.18, "O225": 2.22, "O221": 2.227}, "iao_charge": 1.17, "iao_charge_in_the_clean_stack": 1.17}, {"atom": "Ga6", "bonds_angstrom": {"O115": 1.886, "O81": 1.892, "O198": 1.903, "O204": 1.911}, "bond_angles_degrees": [91.7, 93.0, 102.2, 105.0, 109.7, 141.6], "iao_charge": 1.16, "iao_charge_in_the_clean_stack": 1.11}, {"atom": "O201", "bonds_angstrom": {"Ga12": 1.817, "Zn57": 1.941, "Zn51": 1.984}, "bond_angles_degrees": [87.7, 103.3, 104.8], "iao_charge": -1.09, "iao_charge_in_the_clean_stack": -1.05}, {"atom": "Ga9", "bonds_angstrom": {"O188": 1.845, "O79": 1.894, "O203": 1.945, "O231": 2.023, "O121": 2.137}, "iao_charge": 1.08, "iao_charge_in_the_clean_stack": 1.08}, {"atom": "O221", "bonds_angstrom": {"Ga5": 1.888, "Zn58": 1.976, "In27": 2.227}, "bond_angles_degrees": [110.5, 113.4, 134.4], "iao_charge": -0.98, "iao_charge_in_the_clean_stack": -0.92}], "distances_across_the_defect_angstrom": {"Zn46–Zn58": 3.4, "In33–In27": 3.6, "Zn58–In27": 3.88, "Zn46–In33": 4.24, "Zn46–In27": 4.4, "Zn58–In33": 4.84}, "new_bonds_angstrom": {"Ga9–O231": 2.02, "In26–O234": 2.46, "In32–O65": 2.3, "In37–O130": 2.31, "Zn49–O61": 2.07, "Zn49–O202": 2.09, "Zn51–O92": 2.12, "Zn58–O83": 2.18}, "broken_bonds_angstrom": {"Ga6–O201": 2.95, "Ga9–O221": 2.78, "Ga12–O111": 3.34, "In29–O115": 2.63, "In32–O237": 2.9, "In36–O130": 2.61, "Zn49–O100": 3.0, "Zn49–O178": 3.02, "Zn51–O122": 2.99, "Zn54–O61": 2.54}, "largest_move_of_a_host_atom_angstrom": {"within 5 Å": 0.76, "beyond": 0.98}, "included_correction_for_periodic_images_eV": 0.28}], "passivated_in_HSE06": [{"charge": "0", "net_spin_moment_mu_B": 0, "atoms": [{"atom": "F246", "bonds_angstrom": {"Zn46": 2.007, "In33": 2.272}, "bond_angles_degrees": [125.0], "iao_charge": -0.68}, {"atom": "F247", "bonds_angstrom": {"Zn44": 2.083, "Ga8": 2.136}, "bond_angles_degrees": [113.6], "iao_charge": -0.7}, {"atom": "Zn46", "bonds_angstrom": {"O242": 1.945, "O69": 1.993, "F246": 2.007, "O227": 2.079}, "bond_angles_degrees": [92.7, 98.9, 99.2, 101.9, 105.5, 149.7], "iao_charge": 1.54, "iao_charge_in_the_clean_stack": 1.52}, {"atom": "Zn58", "bonds_angstrom": {"O78": 1.906, "O221": 1.921, "O73": 2.023}, "bond_angles_degrees": [111.6, 113.6, 134.2], "iao_charge": 1.5, "iao_charge_in_the_clean_stack": 1.5}, {"atom": "In33", "bonds_angstrom": {"O125": 2.069, "O218": 2.082, "O232": 2.082, "O111": 2.173, "O115": 2.255, "F246": 2.272}, "iao_charge": 1.25, "iao_charge_in_the_clean_stack": 1.21}, {"atom": "In27", "bonds_angstrom": {"O231": 2.069, "O232": 2.118, "O89": 2.144, "O121": 2.2, "O225": 2.265, "O221": 2.364}, "iao_charge": 1.2, "iao_charge_in_the_clean_stack": 1.17}], "distances_across_the_defect_angstrom": {"Zn46–Zn58": 3.17, "Zn58–In27": 3.46, "In33–In27": 3.52, "Zn46–In33": 3.8, "Zn58–In33": 4.17, "Zn46–In27": 4.24}, "new_bonds_angstrom": {"Ga8–F247": 2.14, "In33–F246": 2.27, "Zn44–F247": 2.08, "Zn46–F246": 2.01}, "largest_move_of_a_host_atom_angstrom": {"within 5 Å": 0.53, "beyond": 0.15}, "included_correction_for_periodic_images_eV": -0.03, "near_atoms_angstrom": {"O232": [-0.94, -0.53, -0.4], "In33": [1.11, -0.91, -0.3], "F246": [0.79, 0.51, 1.45], "In27": [-1.85, -0.27, 1.5], "Zn44": [-1.6, 0.83, -1.7], "O218": [1.95, 0.53, -1.55], "O125": [0.92, -2.62, 0.85], "O89": [-2.29, 1.75, 0.91], "Zn47": [-2.08, -2.08, -1.11], "O227": [0.83, 3.03, -0.39], "Zn46": [1.43, 2.42, 1.51], "O111": [3.1, -0.89, 0.56], "F247": [-1.37, -0.88, -2.87], "O134": [-0.37, 1.72, -2.84], "O231": [-1.44, -1.92, 2.67], "O115": [2.2, -2.23, -1.77], "O221": [-1.06, 0.75, 3.48], "O225": [-3.34, -1.57, 0.4], "Zn58": [0.77, 0.21, 3.7], "O69": [-0.1, 3.33, 2.39], "O242": [3.34, 2.1, 1.37], "O78": [1.7, -1.45, 3.57], "Zn43": [-0.56, 0.53, -4.39], "O121": [-3.51, 0.37, 2.8], "O187": [-3.64, -1.78, -2.37], "O73": [2.0, 1.82, 3.85], "O211": [0.37, -0.99, -4.97], "Ga8": [-3.09, -1.33, -4.06], "O87": [-2.84, 0.41, -4.53], "Si156": [-0.16, -2.46, -4.94], "O185": [-1.85, -2.58, -4.77]}}], "higher_forms_with_the_passivant": {"charge 0": {"r²SCAN": [{"eV_higher": 0.23, "net_spin_moment_mu_B": 0, "new_bonds_angstrom": {"Ga8–F247": 1.98, "In33–F246": 2.29, "Zn44–F247": 2.04, "Zn46–F246": 1.99, "Zn47–O106": 2.19, "Zn51–O213": 2.05, "Zn58–F246": 2.19}, "broken_bonds_angstrom": {"Zn44–O89": 2.82, "Zn47–O232": 3.17, "Zn51–O106": 2.99}}, {"eV_higher": 0.67, "net_spin_moment_mu_B": 0, "new_bonds_angstrom": {"Ga9–O231": 2.23, "Ga18–F247": 2.1, "In26–F247": 2.26, "In33–F246": 2.2, "Zn46–F246": 2.02, "Zn58–F247": 2.09}, "broken_bonds_angstrom": {"In26–O79": 2.88, "Zn50–O78": 2.8}}, {"eV_higher": 0.75, "net_spin_moment_mu_B": 0, "new_bonds_angstrom": {"In33–F246": 2.21, "In40–F247": 2.18, "Zn44–F247": 2.08, "Zn46–F246": 2.09, "Zn58–F246": 2.12}, "broken_bonds_angstrom": {"Ga4–O79": 2.83, "Ga9–O221": 2.67, "Ga20–O242": 2.61, "Zn44–O89": 2.68}}]}}, "charges_tried_and_not_held_with_the_passivant": {"r²SCAN": {"+4": "a hole lay in the stack's own filled states, wholly or in part", "+3": "the charge or a change of bonds went elsewhere in the stack", "+2": "a hole lay in the stack's own filled states, wholly or in part", "+1": "the charge or a change of bonds went elsewhere in the stack"}}, "run_times": ["r²SCAN relaxation in our DFT code, 78 runs (244 to 246 atoms): 90 to 2,259 s each on 16 vCPUs (AMD EPYC, Intel Xeon, Intel Xeon 6975P-C, Intel Xeon Platinum 8488C).", "search of the defect's forms with the learned potential PET-MAD, 6 runs (244 to 246 atoms): 228 to 601 s each on 16 vCPUs (AMD EPYC, Intel Xeon).", "r²SCAN single point with a search for lower states in our DFT code, 8 runs (244 to 246 atoms): 119 to 402 s each on 16 vCPUs (AMD EPYC, Intel Xeon).", "r²SCAN rough single points on the proposed forms in our DFT code, 17 runs (244 to 246 atoms): 44 to 273 s each on 16 vCPUs (AMD EPYC, Intel Xeon).", "relaxations with a learned potential, and not DFT, 12 runs (244 to 246 atoms): 8 to 21 s each on one shared H100.", "HSE06 relaxation in our DFT code, 3 runs (245 to 246 atoms): 22 to 34 s each on one H200.", "HSE06 single point with a search for lower states in our DFT code, 6 runs (244 to 246 atoms): 33 to 49 s each on one H200.", "HSE06 relaxation in our DFT code, 6 runs (244 to 246 atoms): 340 to 1,431 s each on 16 vCPUs (AMD EPYC).", "HSE06 single point with a search for lower states in our DFT code (246 atoms): 828 s on 32 vCPUs (AMD EPYC).", "HISS single point with a search for lower states in our DFT code, 3 runs (244 to 245 atoms): 52 to 64 s each on one H200.", "TASK single point with a search for lower states in our DFT code, 3 runs (244 to 245 atoms): 119 to 165 s each on 16 vCPUs (AMD EPYC).", "HISS single point with a search for lower states in our DFT code (246 atoms): 752 s on 32 vCPUs (AMD EPYC).", "HSE06 relaxation in our DFT code, 2 runs (246 atoms): 17 to 43 s each on one H100."]}